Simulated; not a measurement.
{"formula": "AlCr3VTe8", "space_group": "R3m", "property": "band gap", "method": {"name": "HSE06, without phonons or spin–orbit coupling", "program": "dft", "known_error": "In our tests HSE06 left no gap in two magnets that are measured to have one of about 1 eV or more."}, "notes": ["The calculation keeps the crystal's symmetry, so it could miss a gap that needs orbitals or charges to order, or atoms to pair.", "The remaining notes are on the crystal's structure and ground state.", "r²SCAN+rVV10 can give a metal moments that are too large, or that the real one lacks, and can choose the wrong order."], "caution": "The crystal's structure or ground state is in some doubt; see the notes after the results.", "values": {"band_gap_eV": 0.0}, "structure": {"cell": {"a": 7.94, "c": 19.205}, "sites": [["Al", "3a", 0, 0, 0], ["Cr", "9b", 0.1572, 0.8428, 0.4584], ["V", "3a", 0, 0, 0.6057], ["Te", "3a", 0, 0, 0.3751], ["Te", "3a", 0, 0, 0.864], ["Te", "9b", 0.1514, 0.8486, 0.7074], ["Te", "9b", 0.165, 0.835, 0.2031]], "relaxed_in": "r²SCAN+rVV10", "starting_structure": "a calculated one, made by putting other elements into a structure from the Materials Project or the Crystallography Open Database and relaxing it with the learned potential PET-OMat"}, "ground_state": {"method": "r²SCAN+rVV10", "program": "dft", "energy_above_hull_meV_per_atom": 30, "band_gap_eV": 0.0, "band_gap_with_spin_orbit_eV": 0.0, "magnetic_order": "ferromagnetic"}, "notes_on_the_results": {"notes": ["It isn't counted as a half-metal in HSE06: the minority spin has a gap of 0.48 eV, but the Fermi level lies at or beyond its lower edge.", "The remaining notes are on the crystal's structure and ground state.", "The V ions lie on a symmetry axis and, by a rough count from the net moment, may have their d level partly filled, and no run started from a Jahn–Teller distortion that alternates from ion to ion. So r²SCAN+rVV10 could have missed a gap that needs such a distortion, or an order of the orbitals or charges.", "Spin–orbit coupling takes the ground state's density of states at the Fermi level from 0.18 to 0.23 per eV per atom."]}, "run_times": {"this_property": ["HSE06 single point with band energies (13 atoms, 50 k-points, bands at 5 k-points, spin-polarised): 16 min on 16 vCPUs (AMD EPYC).", "HSE06 single point with band energies (13 atoms, 50 k-points, bands at 5 k-points, spin-polarised): 9.1 min on 32 vCPUs (AMD EPYC).", "PBEsol+U single point, 7 runs (13 atoms, 2×2×2 k-mesh, spin-polarised): 8 to 18 s each on 4 vCPUs (AMD EPYC), summing to 79 s.", "PBEsol+U search for the lowest filling of the orbitals (13 atoms, 2×2×2 k-mesh, spin-polarised, light settings): 12 s on 4 vCPUs (AMD EPYC).", "Together these used 9.1 vCPU-hours."]}}